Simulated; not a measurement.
{"formula": "LiBaHgF6", "space_group": "P312", "property": "band gap", "method": {"name": "HSE06, without phonons or spin–orbit coupling", "program": "The DFT code, with its own PAW data", "known_error": "We have no test on such magnets, and in our tests on 44 magnetic insulators of 3d metals HSE06 missed the measured gap by 0.7 eV on average."}, "notes": ["HSE06 with spin–orbit coupling isn't set up here for magnets.", "Spin–orbit coupling, which is left out, may change this gap.", "The remaining notes are on the crystal's structure and ground state.", "Without a U, r²SCAN can turn an insulating oxide or halide with moments into a metal.", "r²SCAN can give a metal moments that are too large, or that the real one lacks, and can choose the wrong order."], "caution": "The crystal's structure or ground state is in some doubt; see the notes after the results.", "structure": {"cell": {"a": 5.489, "c": 5.642}, "sites": [["Li", "1a", 0, 0, 0], ["Ba", "1d", "1/3", "2/3", 0.5], ["Hg", "1e", "2/3", "1/3", 0], ["F", "6l", 0.3137, 0.0305, 0.7874]], "relaxed_in": "r²SCAN", "starting_structure": "a calculated one from the Alexandria database"}, "values": {"band_gap_eV": 0.69, "gap_type": null, "least_direct_gap_eV": null, "band_gap_with_spin_orbit_eV": null, "sizes_of_the_largest_moments_within_atomic_spheres_μB": {"Hg": 0.34, "F": 0.18}}, "ground_state": {"method": "r²SCAN", "program": "dft", "energy_above_hull_meV_per_atom": 76, "band_gap_eV": 0.0, "band_gap_with_spin_orbit_eV": 0.0, "magnetic_order": "ferromagnetic", "kind_of_order_is_decided_in_this_method": false}, "notes_on_the_results": {"notes": ["By itself the majority spin has a gap of 5.64 eV, and the minority spin one of 0.69.", "The band edges were sought over the whole zone, but the least direct gap wasn't.", "HSE06's state is the lowest that the DFT code found in a search among other orbitals, spin states and valences, in the ground state's cell and magnetic order.", "It lies 16 meV per atom below the state that HSE06 reaches without a search, which has no gap.", "Atoms of F whose moments are alike in size in r²SCAN, at about 0.12 μB, have from 0.01 to 0.18 μB in it.", "Its electrons have less symmetry than the structure, which wasn't relaxed in that state.", "A distortion would probably widen the gap.", "The search can miss a lower state, and doesn't try orders of the charges or orbitals that need a larger cell.", "The gap is from a k-mesh of 125 points, and changes by under 1% on one of 343.", "The structure was relaxed as a metal's, since r²SCAN leaves it no gap.", "The remaining notes are on the crystal's structure and ground state.", "The magnetic order is undecided, since the lowest states are too close to rank with confidence.", "The Hg ions lie on a symmetry axis and, by a rough count from the net moment, may have their d level partly filled. Uniform strains that split it led to no clearly lower state, but no run started from a Jahn–Teller distortion that alternates from ion to ion. So r²SCAN could have missed a gap that needs such a distortion, or an order of the orbitals or charges."]}, "run_times": {"this_property": ["HSE06 single point (9 atoms, 5×5×5 k-mesh, spin-polarised): 74 s on 16 vCPUs (Intel Xeon).", "HSE06 search for a lower state of the electrons (9 atoms, 5×5×5 k-mesh, spin-polarised): 15 min on 16 vCPUs (Intel Xeon).", "HSE06 single point with a search for the band edges (9 atoms, 5×5×5 k-mesh, spin-polarised): 98 s on 16 vCPUs (Intel Xeon).", "HSE06 single point with a search for the band edges, on a denser k-mesh (9 atoms, 7×7×7 k-mesh, spin-polarised): 4.3 min on 16 vCPUs (Intel Xeon).", "Together these used 5.8 vCPU-hours."]}}